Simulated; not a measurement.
{"formula": "Zr6MnTe2", "space_group": "P-62m", "property": "surface energy and work function", "of": {"face": "(0 0 0 1)", "terminations": ["Zr3Te2, with Zr3Mn at 1.87 Å beneath it as cut", "Zr3Mn, with Zr3Te2 at 1.87 Å beneath it as cut"]}, "method": {"name": "r²SCAN on a slab", "program": "dft", "known_error": "In our r²SCAN tests on four faces of Fe and Ni, work functions were 0.25 to 1.0 eV too low, and Fe's mean surface energy matched measurement; other magnets' are untested."}, "notes": ["The surface stress is rough: in our test on one face of a metal, it went from 0.8 to 1.9 N/m with the mesh and the thickness.", "The moments are sizes, for each element's outermost atoms, however deep those lie. Each is within a sphere whose radius is about 0.4 of its atom's shortest bond, so a change in that bond at the face changes the value by that alone.", "The cut breaks 28.8 Zr–Zr (3.30 to 3.74 Å), 11.5 Zr–Te (3.00 Å) and 5.8 Zr–Mn (2.64 Å) bonds per nm², for the two new faces together.", "The slab's two sides differ, so its energy and stress are their means, and any pair of numbers is in the order of the terminations.", "The slab is bare and stoichiometric. A learned potential (PET-OMat) chose its cut and starting positions, from which r²SCAN relaxed it, with its middle held. A reconstruction may have been missed, and no other thickness was tried.", "The values leave out spin–orbit coupling.", "The remaining notes are on the crystal's structure and ground state.", "r²SCAN can give a metal moments that are too large, or that the real one lacks, and can choose the wrong order."], "caution": "Some of these results are doubtful; see the notes after them.", "structure": {"cell": {"a": 7.752, "c": 3.738}, "sites": [["Zr", "3f", 0.4085, 0, 0], ["Zr", "3g", 0.7588, 0, 0.5], ["Mn", "1a", 0, 0, 0], ["Te", "2d", "1/3", "2/3", 0.5]], "relaxed_in": "r²SCAN", "starting_structure": "a calculated one from the Materials Project", "slab": {"atoms": 27, "thickness_A": 11.2, "surface_cell": {"a": 7.75, "b": 7.75, "gamma": 120.0}}}, "values": {"mean_surface_energy_J_per_m2": 1.51, "work_function_eV": [3.5, 3.29], "mean_tensile_surface_stress_averaged_over_directions_N_per_m": 0.6, "outer_atoms_move_out_from_slab_middle_A": [{"Zr": -0.4, "Te": 0.12}, {"Zr": -0.19, "Mn": 0.33}], "moment_within_spheres_of_topmost_atoms_μB": [{"Mn": 0.03}, {"Mn": 4.22}], "their_moment_within_spheres_in_the_crystal_μB": [{"Mn": 2.75}, {"Mn": 2.75}]}, "ground_state": {"method": "r²SCAN", "program": "dft", "energy_above_hull_meV_per_atom": 0, "magnetic_order": "ferromagnetic"}, "notes_on_the_results": {"notes": ["The slab was started in the crystal's magnetic order, and no other was tried at the face. Some Mn atoms near a face lost over 1.5 μB. That may be real, but the run may also have settled in a higher state, which would make its values false."]}, "run_times": {"this_property": ["The learned potential PET-OMat, first guess at the structure, which DFT may not use (9 atoms): 11 s on 4 vCPUs (AMD EPYC).", "The learned potential PET-OMat, screening and relaxations of candidate slabs, 3 runs (at most 96 atoms): from 37 s (1 face) to 2.1 min (9 faces) on 16 vCPUs, summing to 3.9 min.", "r²SCAN relaxation in a fixed cell, 4 runs (spin-polarised, cell with vacuum): from 47 s (18 atoms, 50 k-points, 6 steps) to 4.1 min (27 atoms, 25 k-points, 11 steps) on 16 vCPUs, summing to 10 min.", "r²SCAN single point, 3 runs (spin-polarised, cell with vacuum): from 71 s (18 atoms, 105 k-points) to 3.6 min (27 atoms, 75 k-points) on 16 vCPUs (Intel Xeon), summing to 6.9 min.", "r²SCAN single point, 4 runs (spin-polarised): from 75 s (9 atoms, 882 k-points) to 12 min (27 atoms, 75 k-points, cell with vacuum) on 4 vCPUs, summing to 21 min.", "Together these used 7.1 vCPU-hours.", "These runs were for 4 cuts of its faces together."]}}